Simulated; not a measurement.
{"material": "amorphous Al₇₄Y₁₅Ti₁₁ oxide", "nominal_atomic_percent": {"Al": 28.96, "O": 60.86, "Ti": 4.31, "Y": 5.87}, "how_its_cells_were_made": "The learned potential PET-MAD-S 1.6 cooled 6 melts of about 98 atoms (starting temperature 2900 to 3400 K) at 63 to 75 K/ps, with its pressure corrected to DFT's, to 45% of their starting temperature, and then to 300 K in a few ps. VASP, in r²SCAN+rVV10 without spin, then relaxed each glass's atoms and volume at 0 K. Springs kept the hot anions from pairing. So fast a quench leaves more disorder than a real glass has, and the composition may really crystallise or unmix.", "cell": "Number 5 of 6. One cell's values scatter about the glass's.", "atoms_in_the_cell": {"Al": 28, "O": 59, "Ti": 4, "Y": 6}, "structure": {"method": "A learned potential's quench, last relaxed in r²SCAN+rVV10 by our DFT code.", "cubic_cell_side_angstrom": 10.137, "positions_angstrom": {"Al": [[8.74, 6.07, 3.52], [5.22, 4.23, 9.63], [3.8, 6.59, 9.04], [9.65, 1.84, 4.63], [2.15, 8.11, 0.99], [7.02, 3.8, 4.1], [6.73, 1.31, 2.17], [5.52, 1.32, 8.75], [2.28, 3.87, 9.89], [8.83, 3.25, 1.96], [4.25, 1.59, 3.22], [2.24, 2.11, 5.77], [0.88, 7.71, 8.6], [2.15, 5.08, 7.25], [9.74, 3.68, 8.99], [7.96, 2.8, 7.03], [1.61, 3.51, 2.86], [0.43, 5.73, 1.32], [3.84, 4.2, 5.2], [9.86, 0.2, 6.76], [0.15, 8.97, 3.95], [1.44, 6.23, 4.29], [8.14, 0.86, 9.27], [2.01, 8.94, 5.94], [3.95, 7.38, 6.51], [2.7, 10.11, 8.27], [3.67, 1.57, 0.63], [3.18, 8.84, 3.37]], "O": [[7.04, 9.72, 2.42], [7.75, 4.66, 2.56], [2.38, 6.79, 7.98], [9.09, 6.78, 1.75], [5.03, 0.95, 1.63], [2.2, 2.12, 9.95], [2.79, 9.63, 1.71], [8.77, 4.28, 7.59], [2.2, 7.28, 2.69], [6.99, 7.76, 0.53], [9.58, 0.07, 4.95], [7.12, 2.13, 8.39], [4.46, 0.0, 4.1], [9.41, 4.46, 0.46], [1.71, 0.81, 6.89], [5.97, 2.21, 3.51], [6.43, 4.94, 8.66], [6.67, 2.97, 5.83], [8.11, 5.13, 5.04], [8.42, 2.57, 3.67], [5.38, 4.72, 4.34], [10.03, 9.31, 2.29], [6.48, 10.1, 9.36], [0.32, 2.55, 2.01], [4.76, 7.95, 2.89], [3.62, 4.83, 9.17], [3.99, 0.32, 9.4], [1.02, 7.02, 0.22], [7.47, 7.46, 3.59], [4.84, 2.58, 9.78], [1.18, 4.3, 8.61], [9.37, 1.99, 6.38], [1.16, 2.47, 4.44], [2.7, 7.44, 5.16], [1.81, 9.57, 4.32], [2.71, 3.55, 6.57], [1.61, 9.22, 9.4], [2.0, 4.67, 1.3], [3.86, 2.3, 4.89], [2.68, 4.77, 3.93], [3.08, 2.44, 2.25], [5.06, 7.31, 8.05], [5.48, 7.7, 5.56], [3.38, 9.04, 7.02], [8.89, 9.74, 0.21], [0.6, 8.69, 6.97], [3.98, 5.54, 6.43], [6.77, 10.0, 5.3], [9.71, 6.57, 8.31], [7.82, 7.1, 6.75], [0.31, 5.12, 3.1], [5.45, 5.01, 1.04], [10.03, 7.27, 4.38], [8.51, 10.0, 7.77], [7.78, 2.09, 1.06], [9.64, 1.94, 9.25], [3.72, 7.36, 0.44], [0.92, 5.57, 6.0], [5.08, 1.0, 7.06]], "Ti": [[6.17, 8.56, 4.05], [5.64, 1.28, 5.41], [9.31, 5.97, 6.7], [8.38, 8.61, 1.53]], "Y": [[6.71, 8.86, 7.34], [0.59, 0.78, 0.77], [5.22, 9.02, 0.75], [4.1, 5.82, 2.47], [7.47, 5.7, 0.45], [6.28, 5.6, 6.49]]}}, "density": {"method": "The volume that VASP's r²SCAN+rVV10 gave after the learned potential's quench.", "known_error": "It was 4% from the measured density (root mean square) in 45 oxide glasses and dense films.", "g_per_cm3": 3.86}, "thermal_conductivity": {"method": "Calculated by the harmonic theory of Allen and Feldman, in r²SCAN+rVV10 without spin, by our plane-wave PAW DFT code. That relaxed the cell's atoms again at its volume, to 0.003 eV/Å, and found its force constants by perturbation theory, at 500 eV and Γ. They were interpolated to 4×4×4 wavevectors, with the long-ranged forces of the Born charges. A mode's diffusivity sums its couplings to the others by the heat flux, and we gave that sum's delta function a Gaussian's standard deviation of 1.5 meV, which is four spacings of the lower half of the modes. The modes have Bose–Einstein statistics, and the structure is frozen at every temperature. Anharmonicity, the long free paths of sound waves, any electrons' heat and a film's interfaces are left out.", "known_error": "It usually reads low, and it failed its check on films. For about 55 bulk oxide glasses at room temperature, it gave a median 0.8 of the measured value, and 0.65 to 1.1 for eight in ten. About a quarter of those were measured as diffusivities, which we multiplied by our own heat capacities. For 19 oxide and nitride films the median was 0.8 too, but that range was 0.5 to 1.6, and it predicted the changes between one laboratory's films no better than assuming none. In–Zn and In–Ga–Zn oxides read 0.45 to 0.75, and no oxide of Hf or Zr could be checked. Other temperatures are nearly unchecked, and the cold values can be much lower still, as Si₃N₄'s was at 100 K.", "at_300_k_w_per_m_k": 1.31, "along_x_y_and_z_at_300_k_w_per_m_k": [1.37, 1.23, 1.32], "by_temperature_w_per_m_k": {"100 K": 0.503, "150 K": 0.792, "200 K": 1.02, "250 K": 1.18, "300 K": 1.31, "400 K": 1.46, "500 K": 1.55, "600 K": 1.61}}, "dielectric_response": {"method": "Perturbation theory in r²SCAN+rVV10 by our DFT code, on a shifted 2×2×2 mesh, with the ions' part from the harmonic modes at Γ. One soft mode can dominate that part in a cell.", "known_error": "These weren't themselves checked against measurements. In 356 oxide cells both constants were a median 2% above those of a method in VASP, whose static constant erred by about 25% against measured oxides. That one was 1.6 to 1.8 times too high for five of nine films with much La or Zr, and only 0.4 to 0.6 of the four highest measured constants, those of Nb₂O₅, SrTa₂O₆, LaLuO₃ and a bismuth borate.", "electronic_dielectric_constant": 3.39, "static_dielectric_constant": 12.7, "mean_born_charges_e": {"Al": 2.91, "O": -2.05, "Ti": 4.3, "Y": 3.68}}, "run_times": ["r²SCAN+rVV10 relaxation, perturbation theory with a field and Allen–Feldman sums in our DFT code (97 atoms): 442 s on 16 vCPUs (AMD EPYC)."]}